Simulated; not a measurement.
{"formula": "In7RhGeO8", "space_group": "F-43m", "property": "Seebeck coefficient against doping and temperature", "of": {"carriers": "electrons"}, "method": {"name": "Boltzmann equation at a constant relaxation time, on r²SCAN's bands with spin–orbit coupling", "program": "The DFT code and BoltzTraP2 26.3.1", "known_error": "In our only tests with gaps over 1 eV in r²SCAN, on three oxides and TiCoSb, whose gaps reach 2.2 eV, it fell short of all 14 measured coefficients, typically by a third."}, "notes": ["BoltzTraP2 interpolated the bands from 73 k-points that symmetry leaves distinct, and misses further points near the edges by about 1 meV.", "Each mass is that of one parabolic band with as many electrons and the same conductivity or Seebeck coefficient. Those are of the electrons alone, and count the undoped crystal's own among them.", "While one sign of carrier conducts, the coefficient depends on how the relaxation time changes with energy, and not on its length. The second set of values has scattering in proportion to the density of states, which in doped crystals missed measurements by more, nearly always falling short, and sometimes had the wrong sign.", "The highest power factor is sought among the dopings of 10¹⁷ to 10²¹ per cm³ that give the coefficient the carriers' own sign, and leave the Fermi level within 0.5 eV of the gap.", "Doping only moves the Fermi level in the static crystal's bands, which is crude at 10²¹ per cm³. Phonon drag and polarons are left out, and whether the crystal can be so doped or so heated isn't calculated.", "The remaining notes are on the crystal's structure and ground state.", "The gap of an oxide of Zn, Cd, In or tetravalent Sn in r²SCAN is often half the real one."], "caution": "Some of these results are doubtful; see the notes after them.", "structure": {"cell": {"a": 10.143}, "sites": [["In", "4a", 0, 0, 0], ["In", "24g", 0.4994, 0.25, 0.25], ["Rh", "4c", 0.25, 0.25, 0.25], ["Ge", "4b", 0.5, 0.5, 0.5], ["O", "16e", 0.6012, 0.6012, 0.6012], ["O", "16e", 0.8796, 0.8796, 0.8796]], "relaxed_in": "r²SCAN", "starting_structure": "a guess, made by putting other elements into another crystal's structure, and relaxing or resizing it with learned potentials"}, "values": {"net_doping_per_cm3": [1e+18, 1e+19, 1e+20, 1e+21], "seebeck_coefficient_microvolt_per_K": {"300 K": [-274, -109, -30, null], "600 K": [-367, -183, -61, null], "900 K": [-419, -235, -90, null]}, "seebeck_coefficient_with_scattering_by_density_of_states_microvolt_per_K": {"300 K": [-222, -69, -9, null], "600 K": [-309, -129, -21, null], "900 K": [-358, -173, -36, null]}, "conductivity_over_relaxation_time_1e18_per_ohm_m_s": {"300 K": [0.15, 1.4, 10, null], "600 K": [0.13, 1.3, 9.8, null], "900 K": [0.13, 1.2, 9.4, null]}, "undoped_seebeck_coefficient_microvolt_per_K": {"900 K": -498}, "undoped_seebeck_coefficient_with_scattering_by_density_of_states_microvolt_per_K": {"900 K": -489}, "undoped_conductivity_over_relaxation_time_1e18_per_ohm_m_s": {"900 K": 0.029}, "undoped_carriers_of_each_sign_per_cm3": {"900 K": 2.3e+17}, "fermi_level_above_the_conduction_band_bottom_eV": {"300 K": [-0.01, 0.08, 0.35, null], "600 K": [-0.09, 0.05, 0.34, null], "900 K": [-0.19, 0.01, 0.32, null]}, "conductivity_mass_in_electron_masses": {"300 K": [0.19, 0.21, 0.28, null], "600 K": [0.21, 0.22, 0.29, null], "900 K": [0.23, 0.24, 0.3, null]}, "seebeck_mass_in_electron_masses": {"300 K": [0.18, 0.18, 0.22, null], "600 K": [0.19, 0.19, 0.22, null], "900 K": [0.2, 0.2, 0.23, null]}, "highest_power_factor_over_relaxation_time_1e10_W_per_m_K2_s": {"300 K": 1.7, "600 K": 4.5, "900 K": 8.1}, "doping_at_that_power_factor_per_cm3": {"300 K": 7e+18, "600 K": 2e+19, "900 K": 4e+19}, "seebeck_coefficient_at_that_power_factor_microvolt_per_K": {"300 K": -134, "600 K": -136, "900 K": -135}, "gap_of_these_bands_eV": 1.09}, "ground_state": {"method": "r²SCAN", "program": "dft", "energy_above_hull_meV_per_atom": 0, "magnetic_order": "none"}, "notes_on_the_results": {"notes": ["The bands have a gap of 1.09 eV, against a gap of 1.11 eV without spin–orbit coupling.", "Within 0.3 eV of their bottom, the conduction bands have minima at Γ (one valley).", "The undoped values hang on the gap, and the coefficient above all on the assumption that electrons and holes have the same relaxation time. At 300 and 600 K the gap is too wide for the sums to give them.", "A null Seebeck coefficient at one doping is where the Fermi level would lie over 0.5 eV beyond the gap, which wasn't calculated."]}, "run_times": {"this_property": ["r²SCAN+SOC single point with band energies, 3 runs (17 atoms, 4×4×4 k-mesh): from 14 s (bands at 16 k-points) to 56 s (bands at 77 k-points) on 16 vCPUs (AMD EPYC), summing to 86 s.", "BoltzTraP2, band interpolation and Boltzmann transport (17 atoms, 14 bands, 73 irreducible k-points): 7 s on 4 vCPUs (Intel Xeon).", "BoltzTraP2, band interpolation and search for valleys (17 atoms, 14 bands, 73 irreducible k-points): 2 s on 4 vCPUs (Intel Xeon).", "Together these used 24 vCPU-minutes."]}}